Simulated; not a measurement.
{"property": "capture of carriers at a defect's level", "host": "silicon", "formula": "Si", "space_group": "Fd-3m", "defect": "Ni on a site of Si", "symbol": "Ni_Si", "level": "(0/-1)", "series": ["Capture at the levels of Ni_Si in silicon", "Capture at the (0/-1) level of Ni_Si in silicon, alone and with a neighbouring defect", "Capture at the (0/-1) level of defects on a site of Si in silicon", "Capture at the (0/-1) level of Ni on a group-IV site, in several hosts"], "method": "Every value is calculated by DFT, and not measured, in our plane-wave PAW DFT code. Each is under its method's name: the screened hybrid HSE06; DD-r²SCAN, which is r²SCAN with a share of 1/ε∞ = 0.089 of unscreened exact exchange; the middle-range hybrid HISS; or plain r²SCAN, whose gap is too narrow. The cell has 216 sites, on r²SCAN's lattice, with a shifted 2×2×2 k-mesh and smooth cutoffs centred on 360 eV (HSE06 and HISS) and 480 eV (DD-r²SCAN and r²SCAN). Each charge's start came from a search of many sites, shapes and spins in r²SCAN and HSE06. HSE06 relaxed those starts. To find two states that a downhill path joins, one charge's structure is then given the other charge and relaxed. Each method relaxed both states at those spins, and followed each along the line through the minima, with closed shells kept unpolarised. Lower electronic states were searched for at both minima's structures, and not at the other points. The points take a looser SCF tolerance than the default, which moved a test's energy by under 0.2 meV. Where the carrier leaves its orbital on the defect, the difference of the two curves is extended as a straight line. Levels have Kumagai and Oba's correction (Phys. Rev. B 89, 195205), and count from that method's own band edges. Cross-sections follow Alkauskas, Yan and Van de Walle (Phys. Rev. B 90, 075202), on each method's anharmonic curves. All take HSE06's electron–phonon coupling with the bands within 26 meV of the edge, uncorrected for the cell's charge, and a point charge's Sommerfeld factor at HSE06's harmonic mean mass. That analysis is by our own code. There is no spin–orbit coupling, dispersion term, vibrational entropy or narrowing of the gap by vibrations.", "lab_check": {"result": "This kind missed most of the marks that were set before it was compared with measurements. Only its levels passed. The figures are HSE06's, mostly for Si, Ge and GaN, and no gate oxide or silicon nitride was checked.", "levels": "Passed in HSE06 and DD-r²SCAN, and missed in the other two. 55 of 57 were found, and missed by 0.13 eV on average (10% of the gap), and by up to 0.67. DD-r²SCAN's missed by 0.13, HISS's by 0.18 and r²SCAN's by 0.28. Differences within a host missed by 0.14 eV, which is 90% of their mean size, though those over 0.2 eV had the right sign in 93% of pairs. The only three in oxides (Ga₂O₃ and ZnO) were all about 0.4 eV too shallow (34 to 71% of their depth). HSE06's gaps of GaN and AlN are 8% too narrow, and the other hybrids' 5 to 16% too wide. Oxides' gaps may be further off.", "relaxation_energies": "Missed. 20 were too large by 0.17 eV on average (53% of the measured mean), as an offset and not a factor, and the other hybrids' were larger still. In GaN about 0.07 eV of that comes from how the measured ones are defined. Changes within a host were good to 28%, and those over 0.1 eV had the right sign in 96% of pairs. Ten phonon energies were 37% too low, largely as they leave out the ions beyond the cell.", "light": "Missed. All 16 energies were too low, by 0.45 eV on average (17%; DD-r²SCAN's missed by 12% and HISS's by 11%) and by up to 1.3 in ZnO, though changes over 0.2 eV within a host all had the right sign. Ten widths in GaN were within 11% on average, but their order was unreliable.", "cross_sections": "Missed badly. 30 of 44 got a value. The 16 that release under three times their relaxation energy were off by a median factor of 10, and by up to 10⁵. The other 14 were off by a median factor of about 6,000, and by up to 10¹⁰ or more, nearly all too low, as were all 7 at attractive centres.", "barriers": "Missed. The cross-sections' own had a value for only 11, which missed by 0.02 eV on average, or as much as their size. Of the 16 classical barriers on the curves, 8 were under 0.1 eV, and the rest were 0.12 to 2.3 eV. So a high barrier or a small cross-section here doesn't show that the real capture is slow."}, "known_error": "A random sample, of 69 levels of 25 defects, was repeated in HSE06 in a cell about twice as large, at one k-point. In gaps over 2 eV the levels moved by 0.3% of the gap on average, the relaxation energies by 1.5% of their mean and the barriers by 5% of theirs. In narrower gaps those were 1.3%, 7% and 27%, the last mostly in a few cases. Cross-sections typically moved under twofold, but at worst by over 10⁵ (in Ge). By the later, fuller set of those repeats, about one in nine distances between the minima, and one in seven Huang–Rhys factors, moved by 10% or more. Searching 26 crossings in all coordinates changed their barriers by about 20% of their mean, and lowered 5 by over 0.1 eV. In a small cell, VASP's HSE06 repeated 172 sums of the two relaxation energies to 0.3% of their mean in the wider gaps, and to 0.5% in the narrower. In one more it ended in another electronic state, and was 55% higher. A barrier that rests on an extended curve is rough. Searching 47 defects again, with three times the random moves, found a state that was over 0.1 eV lower at 5 of their 154 stable charges (3%), all in oxides.", "definitions": "Q is the mass-weighted distance along the straight line from the higher charge's minimum (x = 0) to the lower's (x = 1). A charge's relaxation energy is its energy at the other's structure above its own minimum. Its phonon energy is from the cell's curvature along Q about that minimum, and its Huang–Rhys factor counts the phonons in its relaxation. A barrier on the curves is the least classical energy at which the two states meet, with the carrier at its band's edge. Tunnelling or a crossing off the line can make a real activation energy far lower, and a repulsive centre's field adds to it. Marcus's is (released − λ)²/4λ, for the mean relaxation energy λ, where the two are within twofold. A capture is inverted if it releases more than the final charge's relaxation energy. Light's energies are vertical ones, between the level and that band's edge. They're given where they lie in the gap and both charges keep the carrier on the defect, and don't show that it glows. A width is at half height, for a Gaussian. It takes one vibration along the line for all those in the cell, and so is narrower than they would give wherever soft and stiff ones both take part. A cross-section is for direct capture by many phonons alone, into one final structure, and is the coefficient over √(3kT/m), with the density-of-states mass. It leaves out capture through excited or hydrogen-like states, other vibrations, Auger capture and light, so a real one can be far larger. The carrier is taken to be in its band, though many oxides trap holes by themselves. A host's atom between the sites, with an empty site beside it, has sometimes just swung aside by about 1 Å, with its bonds whole. A small v is a vacancy.", "notes_with_values_in_HSE06_unless_they_name_another_method": ["Some of these results are doubtful; see the notes after them."], "band_gap_eV": {"HSE06": 1.14, "DD-r²SCAN": 1.15, "HISS": 1.42, "r²SCAN": 0.77}, "level_above_valence_band_eV": {"HSE06": 0.61, "DD-r²SCAN": 0.6, "HISS": 0.71, "r²SCAN": 0.48}, "distance_between_the_minima_u½Å": {"HSE06": 2.68, "DD-r²SCAN": 2.31, "HISS": 3.03, "r²SCAN": 2.28}, "longest_move_of_an_atom_Å": {"HSE06": 0.17, "DD-r²SCAN": 0.14, "HISS": 0.19, "r²SCAN": 0.14}, "states": [{"charge": 0, "net_spin_μB": 0, "structure_in_HSE06": "One Ni lies on a 4-fold site of Si, with 4 Si at 2.24 to 2.27 Å.", "relaxation_energy_eV": {"HSE06": 0.15, "DD-r²SCAN": 0.12, "HISS": 0.21, "r²SCAN": 0.11}, "phonon_energy_meV": {"HSE06": 17, "DD-r²SCAN": 18, "HISS": 18, "r²SCAN": 17}, "Huang_Rhys_factor": {"HSE06": 8.5, "DD-r²SCAN": 6.9, "HISS": 11.0, "r²SCAN": 6.3}}, {"charge": -1, "net_spin_μB": 1, "structure_in_HSE06": "One Ni lies on a 4-fold site of Si, with 4 Si at 2.23 to 2.27 Å.", "relaxation_energy_eV": {"HSE06": 0.19, "DD-r²SCAN": 0.16, "HISS": 0.24, "r²SCAN": 0.12}, "phonon_energy_meV": {"HSE06": 15, "DD-r²SCAN": 15, "HISS": 17, "r²SCAN": 14}, "Huang_Rhys_factor": {"HSE06": 13.0, "DD-r²SCAN": 10.0, "HISS": 14.0, "r²SCAN": 8.5}}], "electron_capture": {"reaction": "Ni_Si(0) + e⁻ → Ni_Si(-1)", "centre": "neutral", "energy_released_eV": {"HSE06": 0.53, "DD-r²SCAN": 0.55, "HISS": 0.72, "r²SCAN": 0.3}, "barrier_rests_on_an_extended_curve_in": "HSE06, DD-r²SCAN and r²SCAN", "barrier_on_the_curves_eV": {"HSE06": 0.22, "DD-r²SCAN": 0.31, "HISS": "not found, as the level stops moving", "r²SCAN": 0.11}, "Marcus's_barrier_eV": {"HSE06": 0.2, "DD-r²SCAN": 0.3, "HISS": 0.28, "r²SCAN": 0.08}, "emitted_light_eV": {"HSE06": 0.34, "DD-r²SCAN": 0.39, "HISS": 0.48, "r²SCAN": 0.18}, "its_width_at_0_K_eV": {"HSE06": 0.12, "DD-r²SCAN": 0.12, "r²SCAN": 0.09}, "absorbed_light_that_frees_the_carrier_eV": {"HSE06": 0.68, "DD-r²SCAN": 0.67, "HISS": 0.92, "r²SCAN": 0.4}, "direct_multiphonon_cross_section_at_300_K_cm²": {"HSE06": 2.1e-19, "DD-r²SCAN": 2.3e-20, "r²SCAN": 5.2e-18}, "its_range_among_the_hybrids_in_decades": 1.0, "in_HSE06": {"coupling_eV_per_u½Å": 0.0025, "coupling_taken_at": "Ni_Si(0)", "Sommerfeld_factor_at_300_K": 1.0, "coefficient_at_300_K_cm³_per_s": 4.4e-12, "cross_section_cm²": {"150 K": 9.3e-21, "450 K": 1e-18}, "its_activation_energy_near_300_K_eV": 0.11}}, "hole_capture": {"reaction": "Ni_Si(-1) + h⁺ → Ni_Si(0)", "centre": "attractive", "energy_released_eV": {"HSE06": 0.61, "DD-r²SCAN": 0.6, "HISS": 0.71, "r²SCAN": 0.48}, "barrier_on_the_curves_eV": {"HSE06": "not found, as the level stops moving", "DD-r²SCAN": "not found, as the level stops moving", "HISS": "not found, as the level stops moving", "r²SCAN": "not found, as the level stops moving"}, "Marcus's_barrier_eV": {"HSE06": 0.29, "DD-r²SCAN": 0.39, "HISS": 0.27, "r²SCAN": 0.29}, "emitted_light_eV": {"HSE06": 0.46, "DD-r²SCAN": 0.48, "HISS": 0.5, "r²SCAN": 0.37}, "absorbed_light_that_frees_the_carrier_eV": {"HSE06": 0.8, "DD-r²SCAN": 0.76, "HISS": 0.94, "r²SCAN": 0.59}, "no_cross_section": "The curves give none."}, "agreement_between_methods": {"the_level_lies": {"in the gap's upper half": "HSE06, DD-r²SCAN and r²SCAN", "in the gap's lower half": "HISS"}, "the_electron's_capture_is": {"inverted": "HSE06, DD-r²SCAN, HISS and r²SCAN"}, "the_hole's_capture_is": {"inverted": "HSE06, DD-r²SCAN, HISS and r²SCAN"}, "range_of_λ_among_the_hybrids_as_percent_of_its_mean": 46}, "atoms_in_HSE06": {"orbital_that_takes_the_carrier": "By Löwdin's projections at x = 0.5 and one k-point, which can make like atoms differ, it has 19% on Ni1 (mostly d), 18% on Si3 (mostly p), 14% on Si4 (mostly p) and 5% on Si2 (mostly p), and 7% on the half of the atoms that is furthest from the defect.", "bonds_and_near_distances_that_change_most_Å_from_0_to_-1": ["Si6–Si1 2.434 → 2.386", "Si5–Si2 2.434 → 2.386", "Si9–Si4 2.425 → 2.387", "Si3–Si10 2.425 → 2.387", "Si8–Si2 2.350 → 2.386", "Si7–Si1 2.350 → 2.386"], "columns": "atom | place at x = 0, in Å from the defect's middle | move to x = 1, in Å | moments at x = 0 and 1, in μB", "nearest_atoms": ["Ni1 | 0.00 0.00 0.00 | 0.00 -0.06 0.00 | 0.00 0.59", "Si1 | 1.50 -1.05 -1.28 | -0.08 0.03 -0.14 | 0.00 0.01", "Si2 | -1.50 -1.05 1.28 | 0.08 0.03 0.14 | 0.00 0.01", "Si3 | -1.37 1.37 -1.17 | 0.10 -0.05 -0.10 | 0.00 0.07", "Si4 | 1.38 1.37 1.17 | -0.10 -0.05 0.10 | 0.00 0.07", "Si5 | -0.03 -2.46 2.62 | -0.01 -0.03 0.08 | 0.00 0.01", "Si6 | 0.03 -2.46 -2.62 | 0.01 -0.04 -0.08 | 0.00 0.01", "Si7 | 2.77 -2.56 0.00 | -0.08 0.07 -0.04 | 0.00 0.01", "Si8 | -2.77 -2.56 0.00 | 0.08 0.07 0.04 | 0.00 0.01", "Si9 | 0.01 2.77 2.61 | 0.00 0.02 0.06 | 0.00 0.00", "Si10 | -0.01 2.77 -2.61 | 0.00 0.02 -0.06 | 0.00 0.00"]}, "curves_in_HSE06": {"columns": "x | Q in u½Å | the cell's energy in eV above its own minimum, of Ni_Si(0) | of Ni_Si(-1). Brackets mark a point that the curve leaves out, as one charge's electrons are changing their state there or before it, and a dash one that wasn't obtained.", "points": ["-2.86 | -7.67 | 2.596 | –", "-2.13 | -5.69 | 1.403 | –", "-1.43 | -3.82 | 0.614 | –", "-0.77 | -2.06 | 0.171 | (0.367)", "0.00 | 0.00 | 0.000 | 0.187", "0.25 | 0.67 | 0.015 | 0.103", "0.50 | 1.34 | 0.055 | 0.045", "0.75 | 2.01 | 0.109 | 0.012", "1.00 | 2.68 | (0.148) | 0.000", "1.88 | 5.04 | (0.197) | 0.170", "2.62 | 7.02 | (0.493) | 0.624", "3.37 | 9.03 | – | 1.403", "4.18 | 11.20 | – | 2.590"]}, "host_crystal": {"primitive_cell_Å": ["0.0000 2.7221 -2.7221", "-2.7221 -2.7221 0.0000", "0.0000 2.7221 2.7221"], "supercell_matrix": [[-3, -6, -3], [-3, 0, 3], [-3, 0, -3]], "nearest_image_Å": 16.3, "means_over_directions_in_HSE06": {"optical_permittivity": 11.22, "static_permittivity": 11.2}, "masses_of_one_band_and_valley_in_HSE06": {"electron": {"density_of_states": 0.32, "harmonic_mean": 0.26}, "hole": {"density_of_states": 0.57, "harmonic_mean": 0.22}}}, "notes_on_the_results": {"notes_with_values_in_HSE06_unless_they_name_another_method": ["In the search for starts Ni_Si(0) had another spin within 0.1 eV, so its spin is undecided.", "The search's lowest Ni_Si(-1) in HSE06 had three unpaired electrons. A distorted one with a single unpaired electron was chosen by hand instead, as the likelier real state.", "In HSE06, DD-r²SCAN, HISS and r²SCAN the level stops moving along the line before it reaches the valence band. An excited state, which an extended curve may follow, or other motions could still take it there, so this doesn't show that holes are captured slowly.", "In HSE06 and DD-r²SCAN the curves leave out one or more points at or between the minima, from where the energy or slope breaks from their trend, so barriers beyond that are less sure.", "In HISS the level stops moving along the line before it reaches the conduction band. An excited state, which an extended curve may follow, or other motions could still take it there, so this doesn't show that electrons are captured slowly.", "In HISS and r²SCAN the carrier changes its orbital on the defect between the minima. The curves keep to one orbital, so barriers beyond that change are less sure."]}, "run_times": ["HSE06 relaxation and search for lower electronic states in our DFT code, 3 runs (216 atoms): 53 to 89 s each on one H200.", "HSE06 in our DFT code: both charges' relaxations, the points of both curves, and the searches for lower electronic states (216 atoms): 386 s on one H200.", "HSE06 relaxation of the perfect supercell, and band edges in the primitive cell, in our DFT code (216 atoms): 15 s on one H200.", "HSE06 electron–phonon couplings with the band edges in our DFT code (216 atoms): 304 s on one H200.", "DD-r²SCAN in our DFT code: both charges' relaxations, the points of both curves, and the searches for lower electronic states (216 atoms): 726 s on one H200.", "DD-r²SCAN relaxation of the perfect supercell, and band edges in the primitive cell, in our DFT code (216 atoms): 21 s on one H100.", "HISS in our DFT code: both charges' relaxations, the points of both curves, and the searches for lower electronic states (216 atoms): 628 s on one H200.", "HISS relaxation of the perfect supercell, and band edges in the primitive cell, in our DFT code (216 atoms): 27 s on one H200.", "r²SCAN in our DFT code: both charges' relaxations, the points of both curves, and the searches for lower electronic states (216 atoms): 5,886 s on 32 vCPUs (Intel Xeon).", "r²SCAN relaxation of the perfect supercell, and band edges in the primitive cell, in our DFT code (216 atoms): 62 s on 32 vCPUs (AMD EPYC)."]}